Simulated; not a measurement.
{"step": "CH3C(C)CCH3* → CH3C(C)CCH2* + H*", "face": "Ru(0001)", "about": "Part of a network of reactions for the thermal atomic layer deposition of Ru on itself. The slab was cut from the crystal at rev-vdW-DF2's lattice (a = 2.711, c = 4.276 Å), and is 6.4 Å thick, with its lowest 50% of atoms held. In rev-vdW-DF2's tests of this slab with Cl, CO and an adatom, a finer k-mesh than the energies' moved an energy of adsorption by up to 0.01 eV (0.5%), a wider cell (where the site was the same) by 0.01 eV (0.6%), and more held layers by 0.07 eV (3.3%), where the percentages are of those energies' mean size.", "method": "Plane-wave PAW DFT in our DFT code. rev-vdW-DF2 made the structures and vibrations, from starts that learned potentials proposed, and r²SCAN+rVV10, optB88-vdW and RPBE are single points on those structures. optB88-vdW is close kin to rev-vdW-DF2, so their agreement shows little, and RPBE has no dispersion, so it binds large fragments too weakly. A star marks what is adsorbed. Each fragment is alone in its cell on a clean face, where a film that grows is crowded and rough. Energies are electronic, with no zero-point energy unless they say so. The slab is Ru64, with its lowest 32 atoms held, in a cell of 1.02 nm² by 25 Å, with a dipole correction. Its k-mesh is 2×2 shifted for structures and 3×3 shifted for energies, which are extrapolated from a Gaussian smearing of 0.2 eV. Each energy had a search for lower electronic states. rev-vdW-DF2's also tested for a magnet, and the other methods have spin only where it found one. Wavenumbers are with the slab held still, so by the reduced mass the stretch of a bond to one of its atoms is too low, by up to about half where that atom is much the lighter. Reactants and products are each at their lowest found, and apart, from runs that aren't among those timed here. Atoms count as bonded within 1.22 times the sum of their covalent radii plus 0.1 Å, and hollows of different stacking aren't told apart.", "search": "The learned potential PET-MAD began 18 scans and 40 guesses with the bonds half made, and refined the lowest, which it also tried at 24 other places. Another learned potential climbed from 32 copies of the lowest tops. DFT tried 1 of the lowest paths, and a lower one may exist. Moves between sites and conformers are taken to be faster than the step. One calculator jumped between all these structures, which is the likely cause of any warning on its trajectory's energy.", "known_errors": ["Against 15 barriers of small molecules on Ru, Rh, Ir and NiAl, derived from measurements (three are those of functionals that match molecular beams, one of them RPBE), the mean absolute error was 0.41 eV (46% of the mean size) in rev-vdW-DF2, 0.50 (55%) in r²SCAN+rVV10, 0.35 (39%) in optB88-vdW and 0.16 (18%) in RPBE. On average rev-vdW-DF2 put the 7 from the gas 0.56 eV (77%) too low, the 5 splittings on the surface 0.29 eV (31%) too low and the 3 recombinations 0.28 eV (22%) too high. In rev-vdW-DF2, 29 differences between them of over 0.2 eV (0.87 on average) were 58% off, and 86% had the right sign. So rev-vdW-DF2 missed our pass mark (0.2 eV and 25%, with differences under 50% off and 85% right in sign). RPBE met it. Trends between faces are barely tested. No measured case had a halogen, a precursor or a large ligand, or was on Mo or a silicide.", "A random 162 steps were searched again on PET-MAD alone, about three times as hard and from another seed. In rev-vdW-DF2 its top was over 0.1 eV lower (about 14% of a typical barrier) in 24, and that much higher in 11. Only 10 of the lower ones were converged saddles that lead to the products, and those were at most 0.5 eV lower.", "As a test of the program alone, VASP made r²SCAN+rVV10 single points on the same structures for 1099 steps of smaller fragments without spin. Its barriers differed from our DFT code's by a mean 0.004 eV (0.6% of their mean size), and by at most 0.03."], "outcome": "The top is a saddle that was converged on DFT's forces, with a negative curvature along its mode. DFT relaxations from its two sides gave the structures before and after it. Those could stop at 0.05 eV/Å, so either may be a shelf and no true minimum.", "top_above_the_reactants_eV": {"rev-vdW-DF2": 0.33, "r²SCAN+rVV10": 0.35, "optB88-vdW": 0.41, "RPBE": 0.42, "range": "0.09 eV, 24% of their mean size (0.08 eV without RPBE)"}, "reaction_energy_eV": {"rev-vdW-DF2": -0.33, "r²SCAN+rVV10": -0.35, "optB88-vdW": -0.26, "RPBE": -0.22, "range": "0.13 eV, 45% of their mean size (0.09 eV without RPBE)", "signs": "agree"}, "rates": {"about": "By transition-state theory, at kT/h over the highest in free energy of the top and the two sides, with no tunnelling, diffusion or count of equivalent paths. Where two fragments meet, a constant is per site, and is to be multiplied by both coverages. The adsorbate's atoms vibrate harmonically on a rigid slab, with imaginary modes and those under 50 cm⁻¹ raised to that, which understates the entropy of what is loosely bound.", "°C": [200, 300, 400], "forward": {"rev-vdW-DF2_zero_point_change_to_the_top_eV": -0.13, "rev-vdW-DF2_prefactor_over_the_top_at_300_°C_per_s": "4.9e+12", "log10_rate_constant_per_s": {"rev-vdW-DF2": [10.5, 10.9, 11.2], "r²SCAN+rVV10": [10.2, 10.7, 11.1], "optB88-vdW": [9.7, 10.2, 10.7], "RPBE": [9.6, 10.2, 10.6], "range": [0.9, 0.7, 0.6], "range_without_RPBE": [0.8, 0.7, 0.5]}}, "backward": {"rev-vdW-DF2_zero_point_change_to_the_top_eV": 0.0, "rev-vdW-DF2_prefactor_over_the_top_at_300_°C_per_s": "1.8e+13", "log10_rate_constant_per_s": {"rev-vdW-DF2": [6.1, 7.4, 8.3], "r²SCAN+rVV10": [5.7, 7.1, 8.1], "optB88-vdW": [6.1, 7.4, 8.3], "RPBE": [6.5, 7.7, 8.6], "range": [0.8, 0.6, 0.5], "range_without_RPBE": [0.4, 0.3, 0.2]}}}, "in_rev-vdW-DF2": {"apart": {"CH3C(C)CCH3*": "C to 3 Ru; C to 1 Ru; C to 2 Ru", "CH3C(C)CCH2*": "C to 3 Ru; C to 1 Ru (×2); C to 2 Ru", "H*": "H to 3 Ru"}, "along_the_path": {"before": {"eV_against_the_top_on_the_structures_mesh": -0.35, "parting_C8–H11_Å": 1.13, "bonded": "C to 3 Ru; C to 1 Ru; C to 2 Ru"}, "top": {"eV_against_the_top_on_the_structures_mesh": 0.0, "parting_C8–H11_Å": 1.55, "bonded": "C to 3 Ru (×2); C to 1 Ru (×2); H to 1 Ru"}, "after": {"eV_against_the_top_on_the_structures_mesh": -0.61, "parting_C8–H11_Å": 2.56, "bonded": "C to 3 Ru; C to 1 Ru (×2); C to 2 Ru; H to 3 Ru"}}, "at_the_top": {"bonds_to_the_slab_Å": {"C1–Ru(s)": [1.99, 2.03, 2.07], "C2–Ru(s)": [2.2], "C7–Ru(s)": [2.09, 2.26, 2.52], "C8–Ru(s)": [2.27], "H11–Ru(s)": [1.67]}, "own_bonds_Å": {"C1–C2": 1.45, "C2–C3": 1.51, "C2–C7": 1.46, "C7–C8": 1.48}, "bader_charge_e": -0.82, "bader_charges_e": {"C1": -0.51, "C2": -0.06, "C3": 0.03, "C7": -0.27, "C8": -0.12}, "work_function_eV": {"clean": 5.3, "with_it": 4.6}, "d_band_centre_of_the_bonded_atoms_when_clean_eV": -1.46, "largest_move_of_a_slab_atom_Å": 0.13, "wavenumbers_cm-1": "909i 106 136 152 175 217 296 329 373 435 481 534 577 613 789 844 955 994 1061 1072 1099 1216 1265 1345 1398 1422 1434 1840 2933 2953 2992 3024 3028", "structure_Å": "C1 0.00 0.00 1.24; C2 -0.25 1.13 2.11; C3 0.63 1.41 3.30; H4 1.01 2.44 3.31; H5 0.06 1.24 4.23; H6 1.49 0.73 3.29; C7 -1.34 2.00 1.69; C8 -1.52 3.34 2.29; H9 -2.54 3.55 2.63; H10 -0.78 3.61 3.06; H11 -1.25 4.71 1.62; Ru(s) -1.37 -0.82 0.05; Ru(s) 1.49 -0.78 0.10; Ru(s) 0.12 1.66 0.00; Ru(s) -2.62 1.57 0.08; Ru(s) -1.29 3.97 0.12"}}, "run_times": ["a search for a fragment's poses with the learned potential PET-MAD (75 atoms): 210 s on 16 vCPUs (AMD EPYC).", "a search for a step's saddles with the learned potential PET-MAD (75 atoms): 564 s on 16 vCPUs (AMD EPYC).", "rev-vdW-DF2 search for a saddle and its ends in our DFT code, with the learned potential PET-MAD choosing the steps (75 atoms): 275 s on 16 vCPUs (AMD EPYC).", "rev-vdW-DF2 relaxation of a slab in our DFT code (64 atoms): 29 s on 16 vCPUs (AMD EPYC).", "rev-vdW-DF2 single point on a slab in our DFT code, with a search for lower electronic states, 3 runs (64 to 75 atoms): 18 to 319 s each on 16 vCPUs (AMD EPYC).", "r²SCAN+rVV10 single point on a slab in our DFT code, with a search for lower electronic states, 2 runs (64 to 75 atoms): 110 to 115 s each on 16 vCPUs (AMD EPYC).", "optB88-vdW single point on a slab in our DFT code, with a search for lower electronic states, 2 runs (64 to 75 atoms): 35 to 40 s each on 16 vCPUs (AMD EPYC).", "RPBE single point on a slab in our DFT code, with a search for lower electronic states, 2 runs (64 to 75 atoms): 31 to 38 s each on 16 vCPUs (AMD EPYC).", "searches for saddles and their ends with a learned potential, and not DFT (75 atoms): 16 s on one shared H100.", "rev-vdW-DF2 force constants of an adsorbate by finite differences in our DFT code, 2 runs (75 atoms): 396 to 432 s each on 16 vCPUs (AMD EPYC)."]}